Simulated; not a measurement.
{"formula": "Ta3Mn2Rh", "space_group": "P4/mmm", "property": "Bader charges", "method": {"name": "r²SCAN, with Bader's analysis of the density", "program": "our DFT code", "known_error": "In our tests on over 100 crystals, our DFT code's and VASP's mean charges of an element differed by 0.01 e in the median, and by about 0.3 e at most, in perchlorates, where our DFT code's match a calculation with all the electrons."}, "notes": ["Sites are numbered by element in the order of the structure's list, and are given only where an element's atoms differ by 0.05 e or more.", "A Bader charge is not an oxidation state: in a salt it's usually smaller, and in an alloy it also counts how the atoms share the space.", "Our own script averages the atoms' charges, and gives any maximum of the density on a bond between two like atoms of a non-metal or metalloid to those atoms.", "Electrons between the atoms, as in an electride, count as an atom's unless the density has a maximum there.", "The values leave out spin–orbit coupling."], "caution": "The crystal's structure or ground state is in some doubt; see the notes after the results.", "values": {"mean_charges_e": {"Ta": 0.85, "Mn": -0.7, "Rh": -1.16}, "charges_of_unlike_sites_e": {"Ta1": 0.73, "Ta2": 0.91}, "mean_basin_volumes_Å3": {"Ta": 14.4, "Mn": 13.5, "Rh": 18.2}}, "structure": {"cell": {"a": 3.013, "c": 9.718}, "sites": [["Ta", "1a", 0, 0, 0], ["Ta", "2g", 0, 0, 0.3153], ["Mn", "2h", 0.5, 0.5, 0.1586], ["Rh", "1d", 0.5, 0.5, 0.5]], "relaxed_in": "r²SCAN", "starting_structure": "a calculated one from the Alexandria database"}, "ground_state": {"method": "r²SCAN", "program": "our DFT code", "energy_above_hull_meV_per_atom": 95, "magnetic_order": "antiferromagnetic"}, "notes_on_the_results": {"notes": ["The remaining notes are on the crystal's structure and ground state.", "DFT often gives a metal weak moments that the real one lacks, so this one's may not be real."]}, "run_times": {"this_property": ["Our DFT code, r²SCAN single point with Bader charges (12 atoms, 512 k-points, spin-polarised): 28 s on 16 vCPUs (AMD EPYC)."]}}